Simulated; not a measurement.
{"formula": "LaInO3", "space_group": "P6_3/mmc", "property": "phonon spectrum", "method": {"name": "harmonic phonons by finite displacements in r²SCAN", "program": "Our DFT code for the forces and phonopy 4.13 for the interpolation, with our own scripts for the force constants and sums", "known_error": "In our tests of r²SCAN, 11 of 136 crystals with a measured structure had an imaginary mode, and in 7 crystals whose lowest mode was at 20i to 73i cm⁻¹, VASP's lay within 9 cm⁻¹ of it."}, "notes": ["The force constants are from frozen waves at 8 distinct wavevectors, on a superlattice that is at least 15 Å across.", "The LO–TO splitting is from Born charges and ε∞ found by perturbation theory in our DFT code with r²SCAN.", "The zone's boundary is listed only where a wave doubles the cell.", "The dispersion's lines are in the reciprocal axes of the conventional cell, and run from Γ up to the wave that doubles the primitive cell. A point with * is interpolated, which is least sure for the lowest branches, and can make a real mode imaginary. At ζ = 0 the longitudinal modes have their shift for that direction. A mode with * that lies below the lowest calculated one may be the interpolation's own error.", "A negative frequency is an imaginary one.", "Wavevectors q are in the reciprocal axes of the conventional cell.", "The remaining notes are on the crystal's structure and ground state.", "The gap in r²SCAN is typically 20 to 30% too narrow, by our tests."], "caution": "Some of these results are doubtful; see the notes after them.", "structure": {"cell": {"a": 3.837, "c": 12.318}, "sites": [["La", "2a", 0, 0, 0], ["In", "2c", "1/3", "2/3", 0.25], ["O", "2b", 0, 0, 0.25], ["O", "4f", "1/3", "2/3", 0.0818]], "relaxed_in": "r²SCAN", "starting_structure": "a calculated one from the Alexandria database"}, "values": {"has_imaginary_modes": true, "most_imaginary_frequency_cm-1": -62, "most_imaginary_at": "q = (1/4, 1/4, 0)", "highest_frequency_cm-1": 635, "optical_frequencies_at_gamma_cm-1": [71, 71, 77, 77, 99, 100, 100, 136, 136, 284, 284, 289, 290, 290, 322, 334, 334, 348, 348, 394, 394, 400, 400, 511, 590, 592, 635], "frequencies_at_zone_boundary_cm-1": {"M": [-56, 67, 91, 106, 120, 130, 141, 148, 181, 187, 193, 213, 216, 255, 275, 288, 293, 317, 326, 331, 363, 403, 407, 410, 456, 473, 529, 546, 551, 558], "L": [25, 25, 97, 97, 126, 126, 146, 146, 186, 186, 191, 191, 241, 241, 290, 290, 301, 301, 322, 322, 388, 388, 409, 409, 464, 464, 537, 537, 556, 556], "A": [41, 41, 41, 41, 73, 73, 94, 94, 94, 94, 178, 178, 287, 287, 287, 287, 322, 322, 341, 341, 341, 341, 397, 397, 397, 397, 591, 591, 633, 633]}, "dispersion_cm-1": {"(ζ, 0, 0)": {"ζ = 0": [0, 0, 0, 71, 71, 77, 77, 99, 100, 100, 136, 136, 284, 289, 290, 290, 322, 334, 334, 348, 348, 380, 394, 400, 400, 511, 537, 590, 592, 635], "ζ = 1/4": [32, 65, 87, 90, 93, 99, 115, 118, 131, 157, 167, 170, 237, 259, 283, 296, 301, 316, 335, 340, 375, 386, 400, 406, 421, 513, 519, 570, 575, 592], "ζ = 1/2": [-56, 67, 91, 106, 120, 130, 141, 148, 181, 187, 193, 213, 216, 255, 275, 288, 293, 317, 326, 331, 363, 403, 407, 410, 456, 473, 529, 546, 551, 558]}, "(ζ, ζ, 0)": {"ζ = 0": [0, 0, 0, 71, 71, 77, 77, 99, 100, 100, 136, 136, 284, 289, 290, 290, 322, 334, 334, 348, 348, 380, 394, 400, 400, 511, 537, 590, 592, 635], "ζ = 1/3*": [-77, 56, 132, 132, 145, 145, 177, 180, 180, 182, 186, 191, 212, 212, 288, 288, 305, 320, 335, 335, 346, 346, 434, 434, 474, 478, 529, 529, 550, 550], "ζ = 1/2": [-56, 67, 91, 106, 120, 130, 141, 148, 181, 187, 193, 213, 216, 255, 275, 288, 293, 317, 326, 331, 363, 403, 407, 410, 456, 473, 529, 546, 551, 558]}, "(0, 0, ζ)": {"ζ = 0": [0, 0, 0, 71, 71, 77, 77, 100, 100, 136, 136, 193, 284, 284, 290, 290, 322, 322, 334, 334, 348, 348, 394, 394, 400, 400, 590, 592, 631, 635], "ζ = 1/4*": [21, 21, 37, 59, 59, 86, 86, 98, 98, 106, 160, 189, 284, 284, 289, 289, 322, 322, 336, 336, 346, 346, 395, 395, 399, 399, 590, 592, 632, 635], "ζ = 1/2": [41, 41, 41, 41, 73, 73, 94, 94, 94, 94, 178, 178, 287, 287, 287, 287, 322, 322, 341, 341, 341, 341, 397, 397, 397, 397, 591, 591, 633, 633]}}, "density_of_states": {"bin_width_cm-1": 40, "percent_of_modes": [1, 5, 10, 11, 10, 4, 3, 12, 9, 7, 7, 4, 1, 8, 5, 1], "percent_imaginary": 1.8}, "mean_frequency_cm-1": null, "zero_point_energy_meV_per_atom": null, "vibrational_entropy_J_per_K_mol_atoms": null, "isochoric_heat_capacity_J_per_K_mol_atoms": null}, "ground_state": {"method": "r²SCAN", "program": "our DFT code", "energy_above_hull_meV_per_atom": 30, "magnetic_order": "none"}, "notes_on_the_results": {"notes": ["There are imaginary modes at 2 of the 8 wavevectors that were calculated. The lowest calculated mode is 62i cm⁻¹ at q = (1/4, 1/4, 0). It has 72% of its kinetic energy on La and 27% on O, and moves the atoms mostly along c. O moves furthest. So the crystal would distort at 0 K, unless zero-point motion prevents it. Heat can make such a structure stable, which harmonic phonons can't show.", "The optical frequencies at Γ are without the shift of the longitudinal modes, which takes none above the highest.", "The sums over the modes don't count as values, since they need every mode to be real. With every imaginary mode, which is 1.8% of all, taken as a real one of the same size, the sums over the zone give a mean frequency of 285 cm⁻¹, a zero-point energy of 52.9 meV per atom, and at 298 K an entropy of 24.5 and a heat capacity of 20.8 J/(K·mol of atoms).", "The remaining notes are on the crystal's structure and ground state.", "The crystal lies 30 meV per atom above another structure of this formula, a measured one (COD 2013696) in space group Pnma."]}, "run_times": {"this_property": ["Our DFT code, r²SCAN single point, 9 runs (10 atoms, 192 k-points): 12 to 30 s each on 4 vCPUs (AMD EPYC), summing to 4.1 min.", "Our DFT code, r²SCAN single point, 33 runs: from 14 s (20 atoms, 96 k-points) to 40 s (40 atoms, 48 k-points) on 16 vCPUs (AMD EPYC), summing to 14 min.", "Our DFT code, r²SCAN DFPT permittivity and Born charges with their ground state (10 atoms, 147 k-points, further k-points of its own for the field's response): 10 s on 16 vCPUs (AMD EPYC).", "phonopy, phonon spectrum and thermal properties from given force constants (10 atoms): 2 s on 4 vCPUs (AMD EPYC).", "phonopy, phonon density of states from given force constants (10 atoms): 2 s on 4 vCPUs (AMD EPYC).", "phonopy, phonon dispersion from given force constants (10 atoms): 1 s on 4 vCPUs (AMD EPYC).", "Together these used 4.0 vCPU-hours."]}}